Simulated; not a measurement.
{"formula": "CrTiF6", "space_group": "C2/m", "property": "band gap and magnetic moments under pressure", "method": {"name": "r²SCAN+U (U = 1 eV on Cr and 1.4 eV on Ti), from cells of slightly less and more volume with the shape and atoms relaxed, at 0 K", "program": "dft", "known_error": "In our tests of r²SCAN on nine mostly stiff crystals without moments, the gap's dE/d ln V was on average 1.0 eV from the measured one and its dE/dP 7 meV per GPa, though a soft crystal's error per GPa can be many times that, and those tests say nothing of a magnet's slopes."}, "notes": ["The remaining notes are on the crystal's structure and ground state.", "In our tests on five chlorides and bromides, the gap in r²SCAN with a U was up to 1.5 eV too narrow. We have tested no fluoride, whose gap may be several eV too narrow.", "r²SCAN+U can choose the wrong magnetic order, or give one to a crystal that really has none."], "caution": "Some of these results are doubtful; see the notes after them.", "structure": {"cell": {"a": 9.042, "b": 5.544, "c": 5.129, "beta": 125}, "sites": [["Cr", "2a", 0, 0, 0], ["Ti", "2d", 0, 0.5, 0.5], ["F", "4i", 0.2446, 0, 0.3665], ["F", "8j", 0.0582, 0.2441, 0.8089]], "relaxed_in": "r²SCAN+U (U = 1 eV on Cr and 1.4 eV on Ti)", "starting_structure": "a calculated one from the Alexandria database"}, "values": {"gap_slope_with_pressure_meV_per_GPa": 22.0, "gap_slope_with_log_volume_eV": -0.94, "least_direct_gap_slope_with_log_volume_eV": -1.26, "log_moment_slope_with_log_volume": 0.01, "hydrostatic_bulk_modulus_GPa": 42.8}, "ground_state": {"method": "r²SCAN+U", "program": "dft", "energy_above_hull_meV_per_atom": 3, "band_gap_eV": 1.24, "magnetic_order": "ferromagnetic", "kind_of_order_is_decided_in_this_method": false}, "notes_on_the_results": {"notes": ["With 2% less and more volume (steps of 0.02 in ln V), and the shape and atoms relaxed, in the same magnetic order, the pressure changes by +0.90 and −0.81 GPa, which is a bulk modulus of 42.8 GPa. Each 1% of volume changes a by 0.42%, b by 0.05% and c by 0.54%, and the angles too.", "The r²SCAN+U gap changes by +19 meV when squeezed and by −19 meV when stretched, so dE/d ln V is −0.94 eV and dE/dP is 22.0 meV per GPa.", "The least direct gap changes by +25 meV when squeezed and by −25 meV when stretched, so its dE/d ln V is −1.26 eV and its dE/dP is 29.3 meV per GPa.", "The integral of the spin density's size, which is 0.52 μB per atom, changes by −0.02% when squeezed and by +0.01% when stretched, so d ln m/d ln V is 0.01. The net moment doesn't change.", "Its elastic constants didn't settle whether the structure is mechanically stable, and these results are for it with its symmetry kept.", "A slope of under 1 eV in the volume is within the method's error, so even its sign is unsure.", "The remaining notes are on the crystal's structure and ground state.", "Started from a learned potential's guess instead, DFT relaxes the crystal into another form, with space group P-1 and 12.51 Å³ per atom, which is 5 meV per atom lower, and which the energy above the hull doesn't count."]}, "run_times": {"this_property": ["r²SCAN+U relaxation in a fixed cell, 7 runs (8 atoms, 392 k-points, spin-polarised): from 14 s (1 step) to 32 s (4 steps) on 16 vCPUs (Intel Xeon), summing to 2.9 min.", "r²SCAN+U single point with band energies, 3 runs (8 atoms, 392 k-points, bands at 80 k-points, spin-polarised): 10 to 19 s each on 16 vCPUs (Intel Xeon), summing to 41 s.", "Together these used 57 vCPU-minutes."]}}